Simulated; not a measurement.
{"formula": "LaMg2Sb2", "space_group": "I4/mmm", "property": "Mössbauer parameters", "of": {"nucleus": "121Sb"}, "method": {"name": "r²SCAN+rVV10", "program": "dft", "known_error": "In our tests its isomer shifts missed 16 measured ones by 0.5 mm/s on average, and its quadrupole couplings missed 83 measured ones of various elements, three of them Sb's, by 10% in the median."}, "notes": ["The parameters are for atoms at rest. Velocities are for the γ ray of 37.13 keV. The coupling is eQVzz, for the ground level's tabulated quadrupole moment Q of −543 mb (Stone, IAEA, INDC(NDS)-0833, 2021).", "The hyperfine field rests on the calculated magnetic order, leaves out its orbital and dipolar parts, and isn't given as a value. At Sb in Pd₂MnSb it was 15% too large (Phys. Rev. C 13, OSTI 7362589).", "The isomer shift is against InSb, from the density at the nucleus by a straight line that is fitted to the measured shifts of 16 sites. In our tests that line put InSb itself at +0.47 mm/s, and not at zero. How well it ranks similar crystals hasn't been tested.", "Spin–orbit coupling is left out, which can move the gradients at and beside Sb. In our tests it moved some heavy elements' by next to nothing, and Bi's in Bi₂Se₃ by over half.", "The gradients are those of the magnetic state, whose order, uneven filling of the orbitals or slight distortion can give a site a gradient or an asymmetry that the structure's symmetry forbids."], "caution": "The crystal's structure or ground state is in some doubt; see the notes after the results.", "structure": {"cell": {"a": 4.33, "c": 14.26}, "sites": [["La", "2a", 0, 0, 0], ["Mg", "4d", 0, 0.5, 0.25], ["Sb", "4e", 0, 0, 0.3822]], "relaxed_in": "r²SCAN+rVV10", "starting_structure": "a calculated one from the Alexandria database"}, "values": {"sites": {"Sb": {"isomer_shift_mm_per_s": 0.65, "quadrupole_coupling_mm_per_s": -4.41, "Vzz_1e21_V_per_m2": 10.1, "asymmetry": 0, "Vzz_axis": "along c", "contact_hyperfine_field_T": null}}}, "ground_state": {"method": "r²SCAN+rVV10", "program": "dft", "energy_above_hull_meV_per_atom": 105, "magnetic_order": "antiferromagnetic", "kind_of_order_is_decided_in_this_method": false}, "notes_on_the_results": {"notes": ["At Sb the calculation gives a contact hyperfine field of size 5.0 T.", "By Löwdin's projections, Sb's valence shell holds 1.70 s and 4.38 p electrons, of which the p orbital along the axis of Vzz holds 1.42 electrons, and the two across it 1.48 each on average. These counts move charge from anions to cations, so they compare only between sites with like neighbours, and to about 0.03 electron. In our tests an imbalance of under 0.2 electron followed the gradient poorly. In a few test crystals an s electron was worth about −19 mm/s of shift, and a p electron +1.", "The remaining notes are on the crystal's structure and ground state.", "Another structure of this formula, one from Alexandria in space group P-3m1, lies 105 meV per atom below the crystal.", "The magnetic order is undecided, since the lowest states are too close to rank with confidence. Only some starts reach its moments, and DFT often gives such a metal moments that the real one lacks, so this one's may not be real."]}, "run_times": {"this_property": ["r²SCAN+rVV10 single point with electric field gradients, 2 runs (10 atoms, spin-polarised): 40 s (726 k-points) and 96 s (1,536 k-points) on 16 vCPUs (Intel Xeon).", "r²SCAN+rVV10 single point (10 atoms, 392 k-points, spin-polarised): 16 s on 16 vCPUs (AMD EPYC).", "Together these used 41 vCPU-minutes."]}}